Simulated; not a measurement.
{"material": "amorphous Si oxynitride with 25% N", "nominal_atomic_percent": {"N": 16.0, "O": 48.0, "Si": 36.0}, "how_its_cells_were_made": "The learned potential PET-MAD-S 1.6 cooled 6 melts of about 100 atoms (starting temperature 4000 to 4400 K) at 89 to 96 K/ps, with its pressure corrected to DFT's, to 45% of their starting temperature, and then to 300 K in a few ps. VASP, in r²SCAN+rVV10 without spin, then relaxed each glass's atoms and volume at 0 K. Springs kept the hot anions from pairing. So fast a quench leaves more disorder than a real glass has, and the composition may really crystallise or unmix.", "cell": "Number 2 of 6. One cell's values scatter about the glass's.", "atoms_in_the_cell": {"N": 16, "O": 48, "Si": 36}, "structure": {"method": "A learned potential's quench, last relaxed in r²SCAN+rVV10 by our DFT code.", "cubic_cell_side_angstrom": 11.396, "positions_angstrom": {"N": [[10.35, 2.4, 5.57], [3.37, 1.11, 5.91], [7.99, 0.08, 10.06], [3.58, 1.39, 0.3], [2.79, 7.83, 2.95], [2.87, 10.27, 4.52], [3.46, 6.46, 9.08], [7.92, 8.61, 10.33], [6.57, 10.37, 0.77], [4.26, 3.72, 1.87], [7.78, 6.0, 2.67], [1.29, 6.05, 7.17], [5.33, 2.84, 7.03], [2.26, 7.74, 11.35], [8.14, 2.71, 6.51], [5.51, 1.15, 2.33]], "O": [[6.83, 9.55, 8.0], [7.06, 2.35, 8.99], [6.54, 0.52, 7.18], [1.06, 6.18, 4.56], [2.64, 9.89, 1.72], [11.09, 8.21, 6.75], [6.21, 7.22, 8.68], [1.92, 10.65, 7.02], [10.44, 4.96, 6.25], [2.7, 1.0, 2.84], [6.57, 9.99, 5.4], [9.24, 7.91, 1.47], [9.83, 9.89, 8.4], [3.93, 3.12, 4.51], [8.07, 8.86, 3.55], [1.69, 2.97, 1.33], [0.38, 8.39, 1.79], [6.21, 2.23, 0.04], [1.1, 1.8, 7.22], [5.58, 4.8, 8.9], [7.59, 2.88, 3.03], [1.02, 1.09, 4.7], [9.06, 9.34, 5.78], [6.0, 4.55, 4.01], [6.02, 1.63, 4.89], [8.73, 0.24, 5.14], [4.48, 9.98, 6.86], [3.27, 4.22, 7.56], [1.14, 10.05, 10.58], [8.62, 4.59, 4.66], [2.73, 4.99, 11.25], [5.3, 0.52, 9.77], [7.29, 11.29, 3.32], [8.65, 7.69, 7.8], [10.32, 10.2, 0.6], [1.24, 3.76, 5.48], [2.86, 0.76, 8.88], [0.87, 0.64, 0.79], [4.89, 6.53, 11.02], [2.43, 8.27, 6.35], [1.36, 8.18, 8.77], [3.69, 5.58, 4.07], [4.1, 2.86, 9.59], [5.01, 9.8, 2.93], [9.48, 0.85, 7.72], [10.68, 0.44, 9.99], [11.0, 7.95, 10.77], [1.96, 5.38, 2.24]], "Si": [[2.64, 5.59, 7.96], [6.71, 1.28, 10.17], [7.46, 8.26, 8.79], [4.94, 2.18, 1.12], [2.35, 6.28, 3.53], [1.97, 8.4, 1.54], [2.52, 0.56, 4.41], [9.34, 3.77, 5.81], [2.36, 0.79, 7.33], [10.49, 8.58, 0.79], [2.18, 1.41, 1.33], [9.44, 11.34, 9.05], [3.89, 1.3, 10.01], [1.07, 8.47, 10.3], [0.59, 5.21, 5.8], [0.05, 11.09, 11.2], [8.04, 10.13, 4.72], [3.02, 9.79, 6.17], [6.02, 10.87, 2.19], [5.21, 6.27, 9.42], [6.83, 2.11, 7.4], [2.67, 4.25, 1.31], [4.5, 4.27, 3.54], [0.6, 2.27, 5.73], [9.18, 1.34, 6.21], [7.5, 10.04, 10.92], [1.14, 7.79, 7.23], [6.74, 1.54, 3.44], [4.66, 2.19, 5.61], [4.64, 3.64, 8.31], [8.27, 7.52, 2.68], [7.53, 4.56, 3.48], [9.63, 8.81, 7.17], [6.07, 10.38, 6.88], [3.44, 9.46, 3.12], [3.25, 6.47, 10.83]]}}, "density": {"method": "The volume that VASP's r²SCAN+rVV10 gave after the learned potential's quench.", "known_error": "It was 4% from the measured density (root mean square) in 45 oxide glasses and dense films.", "caution": "Some of these results are doubtful; see the notes after them.", "g_per_cm3": 2.25, "notes_on_the_results": {"caution": ["In this cell, 10% of the volume lies over 2.2 Å from any atom, where another cell of this glass has 4%. Such holes can put the density, the conductivity and the dielectric constants far under a dense film's."]}}, "thermal_conductivity": {"method": "Calculated by the harmonic theory of Allen and Feldman, in r²SCAN+rVV10 without spin, by our plane-wave PAW DFT code. That relaxed the cell's atoms again at its volume, to 0.003 eV/Å, and found its force constants by perturbation theory, at 500 eV and Γ. They were interpolated to 4×4×4 wavevectors, with the long-ranged forces of the Born charges. A mode's diffusivity sums its couplings to the others by the heat flux, and we gave that sum's delta function a Gaussian's standard deviation of 1.6 meV, which is four spacings of the lower half of the modes. The modes have Bose–Einstein statistics, and the structure is frozen at every temperature. Anharmonicity, the long free paths of sound waves, any electrons' heat and a film's interfaces are left out.", "known_error": "It usually reads low, and it failed its check on films. For about 55 bulk oxide glasses at room temperature, it gave a median 0.8 of the measured value, and 0.65 to 1.1 for eight in ten. About a quarter of those were measured as diffusivities, which we multiplied by our own heat capacities. For 19 oxide and nitride films the median was 0.8 too, but that range was 0.5 to 1.6, and it predicted the changes between one laboratory's films no better than assuming none. In–Zn and In–Ga–Zn oxides read 0.45 to 0.75, and no oxide of Hf or Zr could be checked. Other temperatures are nearly unchecked, and the cold values can be much lower still, as Si₃N₄'s was at 100 K.", "at_300_k_w_per_m_k": 0.897, "along_x_y_and_z_at_300_k_w_per_m_k": [0.831, 0.938, 0.921], "by_temperature_w_per_m_k": {"100 K": 0.389, "150 K": 0.575, "200 K": 0.714, "250 K": 0.817, "300 K": 0.897, "400 K": 1.01, "500 K": 1.08, "600 K": 1.12}}, "dielectric_response": {"method": "Perturbation theory in r²SCAN+rVV10 by our DFT code, on a shifted 2×2×2 mesh, with the ions' part from the harmonic modes at Γ. One soft mode can dominate that part in a cell.", "known_error": "These weren't themselves checked against measurements. In 356 oxide cells both constants were a median 2% above those of a method in VASP, whose static constant erred by about 25% against measured oxides. That one was 1.6 to 1.8 times too high for five of nine films with much La or Zr, and only 0.4 to 0.6 of the four highest measured constants, those of Nb₂O₅, SrTa₂O₆, LaLuO₃ and a bismuth borate.", "electronic_dielectric_constant": 2.43, "static_dielectric_constant": 4.59, "mean_born_charges_e": {"N": -2.0, "O": -1.7, "Si": 3.16}}, "run_times": ["r²SCAN+rVV10 relaxation, perturbation theory with a field and Allen–Feldman sums in our DFT code (100 atoms): 406 s on 16 vCPUs (AMD EPYC)."]}